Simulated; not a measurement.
{"formula": "Y3RhPt2In2Ge", "space_group": "Amm2", "property": "relaxed structure and formation energy", "method": {"name": "r²SCAN", "program": "dft", "known_error": "On alloys and other crystals with few anions or none in our tests, it missed measured formation enthalpies by 0.05 eV per atom and volumes by 1.5% on average. Its competing phases and elements may have used any of our builds. Put on one zero, their energies agreed within 0.13 meV per atom in nine of ten, but about one magnetic run in fifty ended in another state."}, "notes": ["A learned potential took the relaxation's first steps, and DFT finished it. No distortion of lower symmetry was looked for, except any that an order of spins or orbitals brings, so the crystal may be unstable against one.", "The values with spin–orbit coupling rest on a further run, with no atom moved. All the others leave it out.", "The hull is built from a list of measured and predicted phases of these elements, in the same method. Most of those were relaxed by a learned potential and then loosely by DFT, which in a few left the potential's cell as it was.", "In our tests the cohesive energies of 22 transition metals missed by 0.4 eV per atom on average, and a compound carries its elements' errors in proportion.", "The states at the Fermi level are averaged over about 0.1 eV.", "A label such as Y1 counts that element's sites, in the structure's order.", "Our list of phases has no other structure of this formula, so none was compared."], "structure": {"cell": {"a": 3.757, "b": 13.111, "c": 7.577}, "sites": [["Y", "2a", 0, 0, 0], ["Y", "4d", 0, 0.2003, 0.3685], ["Rh", "2a", 0, 0, 0.532], ["Pt", "4e", 0.5, 0.1673, 0.0758], ["In", "4e", 0.5, 0.1236, 0.7044], ["Ge", "2b", 0.5, 0, 0.314]], "relaxed_in": "r²SCAN", "before_relaxation": {"source": "a calculated one from the Open Quantum Materials Database", "space_group": "Amm2", "cell": {"a": 3.763, "b": 13.215, "c": 7.641}, "sites": [["Y", "2a", 0, 0, 0], ["Y", "4d", 0, 0.1996, 0.3704], ["Rh", "2a", 0, 0, 0.5356], ["Pt", "4e", 0.5, 0.1669, 0.0777], ["In", "4e", 0.5, 0.1243, 0.707], ["Ge", "2b", 0.5, 0, 0.3143]]}}, "values": {"formation_energy_eV_per_atom": -1.077, "energy_above_hull_meV_per_atom": 24, "cohesive_energy_eV_per_atom": 5.28, "band_gap_eV": 0.0, "states_at_fermi_level_per_eV_per_atom": 0.57, "unenhanced_sommerfeld_coefficient_mJ_per_K2_per_mol_of_atoms": 1.35, "density_g_per_cm3": 9.45, "volume_Å3_per_atom": 20.73, "magnetic_order": "none", "formation_energy_with_spin_orbit_eV_per_atom": -1.068, "band_gap_with_spin_orbit_eV": 0.0, "states_at_fermi_level_with_spin_orbit_per_eV_per_atom": 0.54, "dimensions_of_bonding": 3, "is_polar": true, "nearest_neighbours_Å": {"Rh–Ge": 2.5, "Rh–In": 2.8, "Pt–Ge": 2.84, "Y–Rh": 2.9, "Y–Pt": 2.94}, "neighbours": {"Y1": "4 Pt at 2.94 Å, 2 Ge at 3.03 Å, 4 In at 3.34 Å and 1 Rh at 3.55 Å", "Y2": "1 Rh at 2.90 Å, 4 Pt (2 at 2.94 and 2 at 3.00 Å), 4 In (2 at 3.23 and 2 at 3.32 Å) and 2 Ge at 3.25 Å", "Rh": "2 Ge at 2.50 Å (97° apart), 4 In at 2.80 Å and 3 Y (2 at 2.90 and 1 at 3.55 Å)", "Pt": "1 Ge at 2.84 Å, 2 In at 2.87 and 2.91 Å and 6 Y (4 at 2.94 and 2 at 3.00 Å)", "In": "2 Rh at 2.80 Å, 2 Pt at 2.87 and 2.91 Å, 6 Y (2 at 3.23, 2 at 3.32 and 2 at 3.34 Å) and 1 In at 3.24 Å", "Ge": "2 Rh at 2.50 Å (97° apart), 2 Pt at 2.84 Å and 6 Y (2 at 3.03 and 4 at 3.25 Å)"}, "shortest_distances_of_other_pairs_Å": {"In–Ge": 3.37, "Y–Y": 3.76, "Rh–Rh": 3.76, "Pt–Pt": 3.76, "Ge–Ge": 3.76}, "lowest_mixture_of_other_formulas": [{"formula": "YPtIn", "space_group": "P-62m", "share_of_atoms": 0.667, "formation_energy_eV_per_atom": -1.126, "structure_is_from": "the Materials Project"}, {"formula": "YRhGe", "space_group": "Pnma", "share_of_atoms": 0.333, "formation_energy_eV_per_atom": -1.051, "structure_is_from": "the Materials Project"}], "energy_above_that_mixture_meV_per_atom": 24}, "notes_on_the_results": {"notes": ["The formation energy is relative to hcp Y (ferromagnetic in r²SCAN, unlike the real metal; the moments lower that metal by about 40 meV per Y atom), fcc Rh, fcc Pt, tetragonal In and diamond Ge.", "No lower state came from starting with parallel spins."]}, "run_times": {"relaxation_and_ground_state": ["The learned potential PET-MAD, first guess at the structure, which DFT may not use (9 atoms): 11 s on 4 vCPUs (AMD EPYC).", "r²SCAN single point, 5 runs (9 atoms): from 14 s (168 k-points, light settings) to 38 s (480 k-points) on 4 vCPUs (AMD EPYC), summing to 2.2 min.", "r²SCAN relaxation, 2 runs (9 atoms): 15 s (224 k-points, 5 steps) and 20 s (480 k-points, 4 steps) on 16 vCPUs (AMD EPYC).", "r²SCAN single point with band energies (9 atoms, 256 k-points, bands at 211 k-points): 16 s on 16 vCPUs (AMD EPYC).", "r²SCAN single point with density of states (9 atoms, 128 k-points, 1,024-point k-mesh for the density of states): 14 s on 16 vCPUs (AMD EPYC).", "r²SCAN+SOC single point with density of states (9 atoms, 128 k-points, 1,024-point k-mesh for the density of states): 43 s on 16 vCPUs (AMD EPYC).", "Together these used 38 vCPU-minutes."]}}